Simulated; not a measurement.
{"formula": "Sc3TiIn4", "space_group": "P4/mmm", "property": "electric field gradients and quadrupole couplings", "method": {"name": "r²SCAN", "program": "dft", "known_error": "In our tests on 74 crystals, none a known magnet or with a U, 83 quadrupole couplings lay typically 10% from the measured ones, but small ones can be far off, and in four salts with nearly degenerate d orbitals Fe's Mössbauer splittings were mostly 1.6 to 3 times too large."}, "notes": ["The gradients are for atoms at rest. Vzz is the tensor's principal value of largest size. A coupling is the size of eQVzz/h, for the isotope's tabulated quadrupole moment Q (Stone, IAEA, INDC(NDS)-0833, 2021). A site's number counts its element's sites in the structure's order.", "Spin–orbit coupling is left out, which can move the gradients at and beside In. In our tests it moved some heavy elements' by next to nothing, and Bi's in Bi₂Se₃ by over half.", "The gradients are those of the magnetic state, whose order, uneven filling of the orbitals or slight distortion can give a site a gradient or an asymmetry that the structure's symmetry forbids. Where it makes a site's atoms differ, the largest is given. An NQR line leaves out the hyperfine field of that order, which would split it.", "The remaining notes are on the crystal's structure and ground state.", "r²SCAN can give a metal moments that are too large, or that the real one lacks, and can choose the wrong order."], "caution": "Some of these results are doubtful; see the notes after them.", "structure": {"cell": {"a": 3.132, "c": 17.513}, "sites": [["Sc", "1a", 0, 0, 0], ["Sc", "2g", 0, 0, 0.2542], ["Ti", "1b", 0, 0, 0.5], ["In", "2h", 0.5, 0.5, 0.1271], ["In", "2h", 0.5, 0.5, 0.3816]], "relaxed_in": "r²SCAN", "starting_structure": "a calculated one from the Alexandria database"}, "values": {"sites": {"Sc1": {"Vzz_1e21_V_per_m2": 1.09, "asymmetry": 0.0, "isotope": "45Sc", "quadrupole_coupling_size_MHz": 5.8, "highest_NQR_line_MHz": 1.24}, "Sc2": {"Vzz_1e21_V_per_m2": 1.24, "asymmetry": 0.0, "isotope": "45Sc", "quadrupole_coupling_size_MHz": 6.57, "highest_NQR_line_MHz": 1.41}, "Ti": {"Vzz_1e21_V_per_m2": 0.1, "asymmetry": 0.0, "isotope": "49Ti", "quadrupole_coupling_size_MHz": 0.623, "highest_NQR_line_MHz": 0.133}, "In1": {"Vzz_1e21_V_per_m2": -14.4, "asymmetry": 0.0, "Vzz_axis": "along c", "isotope": "115In", "quadrupole_coupling_size_MHz": 270, "highest_NQR_line_MHz": 45.0}, "In2": {"Vzz_1e21_V_per_m2": -14.1, "asymmetry": 0.0, "Vzz_axis": "along c", "isotope": "115In", "quadrupole_coupling_size_MHz": 263, "highest_NQR_line_MHz": 43.8}}}, "ground_state": {"method": "r²SCAN", "program": "dft", "energy_above_hull_meV_per_atom": 10, "magnetic_order": "ferrimagnetic"}, "notes_on_the_results": {"notes": ["By Löwdin's projections, In1's p orbital along the axis of Vzz holds 1.05 electrons, and the two across it 0.75 each on average; In2's p orbital along the axis of Vzz holds 1.04 electrons, and the two across it 0.76 each on average. These counts move charge from anions to cations, so they compare only between sites with like neighbours, and to about 0.03 electron. In our tests such counts followed large changes of a gradient, but not always those of about 10%.", "At Sc1, Sc2 and Ti, a coarser mesh of k-points may change the gradient by up to a quarter, or by 0.04 × 10²¹ V/m² where it is small."]}, "run_times": {"this_property": ["r²SCAN single point with electric field gradients, 2 runs (8 atoms, spin-polarised): 43 s (1,176 k-points) and 64 s (2,352 k-points) on 16 vCPUs (AMD EPYC).", "r²SCAN single point (8 atoms, 484 k-points, spin-polarised): 98 s on 4 vCPUs (AMD EPYC).", "Together these used 35 vCPU-minutes."]}}